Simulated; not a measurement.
{"formula": "C4H10Cl2N6O4Zn", "space_group": "P2_1/c", "property": "effective masses", "method": {"name": "r²SCAN+rVV10 without spin–orbit coupling or phonons, as the bare bands' conductivity masses, averaged over each edge's carriers at 300 K", "program": "The DFT code and BoltzTraP2 26.3.1"}, "notes": ["A carrier's mass is the harmonic mean over directions.", "The distance to the next band is the least at one k-point, among the states within 0.1 eV of the edge.", "Coordinates of k are in the reciprocal axes of the conventional cell.", "The remaining notes are on the crystal's structure and ground state.", "In a crystal of molecules, the gap in r²SCAN+rVV10 was typically 35 to 45% narrower than by G₀W₀ in our tests."], "structure": {"cell": {"a": 8.063, "b": 7.267, "c": 11.399, "beta": 126.57}, "sites": [["Zn", "2a", 0, 0, 0], ["C", "4e", 0.1585, 0.1624, 0.4498], ["C", "4e", 0.2334, 0.0482, 0.874], ["O", "4e", 0.0798, 0.2333, 0.5063], ["O", "4e", 0.1474, 0.5611, 0.4066], ["N", "4e", 0.1726, 0.5186, 0.9438], ["N", "4e", 0.2384, 0.2368, 0.8916], ["N", "4e", 0.3276, 0.5104, 0.3169], ["H", "4e", 0.102, 0.6002, 0.9743], ["H", "4e", 0.2295, 0.5746, 0.893], ["H", "4e", 0.2914, 0.1859, 0.3451], ["H", "4e", 0.3269, 0.6473, 0.2978], ["H", "4e", 0.4072, 0.0727, 0.7953], ["Cl", "4e", 0.3337, 0.556, 0.7445]], "relaxed_in": "r²SCAN+rVV10", "starting_structure": "a measured one from the Crystallography Open Database"}, "values": {"electron_mass_mₑ": 3.5, "electron_masses_by_direction_mₑ": {"along b": 2.3, "at 3° from a": 3.0, "at 3° from the normal to the ab plane": 10}, "electron_density_of_states_mass_mₑ": 5.7, "effective_density_of_conduction_states_at_300_K_per_cm3": 3.5e+20, "conduction_bottom_at": "near k = (0.5, 0.35, −0.01)", "distance_to_the_next_conduction_band_eV": 0.0, "hole_mass_mₑ": 4.0, "hole_masses_by_direction_mₑ": {"at 6° from the normal to the bc plane": 2.7, "at 6° from c": 3.7, "along b": 10}, "hole_density_of_states_mass_mₑ": 3.7, "effective_density_of_valence_states_at_300_K_per_cm3": 1.8e+20, "valence_top_at": "Γ", "distance_to_the_next_valence_band_eV": 0.0}, "ground_state": {"method": "r²SCAN+rVV10", "program": "dft", "energy_above_hull_meV_per_atom": 22, "magnetic_order": "none"}, "notes_on_the_results": {"on_the_method": {"known_error": "We have no test on crystals of molecules or on bands as narrow as its electrons' and holes', whose masses depend strongly on the functional, and whose real carriers often hop as small polarons."}}, "run_times": {"this_property": ["r²SCAN+rVV10 single point with band energies, 7 runs (54 atoms, 24 k-points): from 7 s (bands at 1 k-point) to 52 s (bands at 258 k-points) on 16 vCPUs, summing to 3.6 min.", "BoltzTraP2, band interpolation and Boltzmann transport (54 atoms, 12 bands, 565 irreducible k-points): 16 s on 4 vCPUs (AMD EPYC).", "Together these used 59 vCPU-minutes."]}}